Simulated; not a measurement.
{"formula": "AgBiSF2", "space_group": "Cmcm", "property": "dielectric response", "method": {"name": "r²SCAN perturbation theory, at 0 K", "program": "dft", "known_error": "In our tests of r²SCAN on salts of Pb or Bi, without spin–orbit coupling, the static permittivity was typically 17% from the measured one and up to 68% (12 crystals), and no electronic permittivity under 10 was compared with a measurement."}, "notes": ["The indices and the reflectance, at normal incidence, hold well below the gap and above the vibrations, and the polarisability is by Clausius and Mossotti's relation. A single permittivity is a mean over directions, and the single index and the reflectance follow from the mean electronic permittivity. The principal indices are listed lowest first, and the birefringence is their spread.", "Tensors have x along a and y in the plane of a and b, and a Born tensor is that of the atom at its site's listed position, with a row for each direction of the field.", "The listed frequencies are harmonic, at Γ and transverse, with each degenerate set given once. Stability away from Γ wasn't calculated.", "The remaining notes are on the crystal's structure and ground state.", "r²SCAN puts Cu's and Ag's filled d levels too high, so such a compound's gap is typically 1 to 2 eV too narrow, and can close.", "With spin–orbit coupling a gap in r²SCAN is usually too narrow, so it needn't be nearer the real one than the gap without."], "structure": {"cell": {"a": 3.839, "b": 14.141, "c": 7.263}, "sites": [["Ag", "4a", 0, 0, 0], ["Bi", "4c", 0, 0.2613, 0.25], ["S", "4c", 0, 0.896, 0.25], ["F", "8f", 0, 0.3076, 0.5613]], "relaxed_in": "r²SCAN", "starting_structure": "a calculated one from the Open Quantum Materials Database"}, "values": {"static_permittivity": 58.6, "electronic_permittivity": 4.92, "ionic_permittivity": 53.7, "refractive_index": 2.22, "principal_refractive_indices": [2.125, 2.224, 2.299], "birefringence": 0.174, "reflectance_below_the_gap": 0.143, "electronic_polarisability_Å3_per_formula_unit": 13.3, "static_permittivity_tensor": [[92.2, 0, 0], [0, 7.85, 0], [0, 0, 75.8]], "electronic_permittivity_tensor": [[5.29, 0, 0], [0, 4.95, 0], [0, 0, 4.52]], "born_charges_e": [{"site": "Ag", "mean": 0.46, "tensor": [[0.33, 0, 0], [0, 0.53, -0.25], [0, -0.27, 0.51]]}, {"site": "Bi", "mean": 4.56, "tensor": [[5.83, 0, 0], [0, 3.13, 0], [0, 0, 4.71]]}, {"site": "S", "mean": -1.38, "tensor": [[-2.13, 0, 0], [0, -1.56, 0], [0, 0, -0.45]]}, {"site": "F", "mean": -1.82, "tensor": [[-2.01, 0, 0], [0, -1.05, 0.91], [0, 0.28, -2.39]]}], "infrared_active_frequencies_cm-1": [27, 33, 56, 56, 103, 115, 154, 181, 213, 238, 332, 366, 393], "permittivity_that_each_adds": [19.2, 12.6, 4.76, 0.05, 9.71, 5.99, 0.03, 0.37, 0.67, 0.08, 0.21, 0.0, 0.0], "other_optical_frequencies_cm-1": [23, 45, 88, 147, 164, 196, 198, 202, 241, 242, 272, 314, 325, 349], "highest_polar_longitudinal_frequency_cm-1": 393}, "ground_state": {"method": "r²SCAN", "program": "dft", "energy_above_hull_meV_per_atom": 52, "magnetic_order": "none"}, "notes_on_the_results": {"notes": ["Of the 53.7 that the ions add to the mean permittivity, 19.2 comes from the vibration at 27 cm⁻¹ (kinetic energy 62% Ag and 37% Bi), 12.6 from that at 33 cm⁻¹ (55% Ag and 37% Bi) and 9.71 from that at 103 cm⁻¹ (76% F). The polar vibrations' mean frequency, weighted by what each adds and taken over inverse squares, is 36 cm⁻¹.", "The lowest optical vibration's kinetic energy is 96% Bi, and the highest one's 49% F and 43% S.", "The structure's symmetry forbids piezoelectricity."]}, "run_times": {"this_property": ["r²SCAN DFPT Γ-point phonons, permittivity and Born charges with their ground state (10 atoms, 80 k-points, further k-points of its own for the field's response): 24 s on 16 vCPUs (AMD EPYC)."]}}